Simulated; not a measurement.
{"formula": "Pt3Cu3Zn2", "space_group": "Pmmm", "property": "optical response and colour of a metal", "method": {"name": "r²SCAN", "program": "dft", "known_error": "In our tests on 21 metals, its reflectance near 633 nm missed the measured one by 4 percentage points in the median, but by 19 to 28 in copper, TiN and AuAl₂, and in an earlier test by 38 in VN."}, "notes": ["The spectrum is that of independent particles, without local fields or spin–orbit coupling. The free electrons' damping isn't calculated, but taken as 0.1 eV. The transitions between bands are smeared by 0.1 eV, and their lifetimes, which would smooth peaks and dips, are left out.", "A reflectance is a flat surface's at normal incidence, and the colour is that of its mirror reflection in daylight. They and ε are means over polarisations. The film is free-standing and has that mean ε, and the sunlight is AM1.5G. The sphere is far smaller than the wavelength, and a value for a range is a mean over photon energy.", "r²SCAN puts the filled d bands of Cu too high, so any transitions from them begin too low, in a true metal by some tenths of an eV.", "The lowest plasmon is taken as the first energy at which ε₁ rises through zero with an ε₂ under 2, or under 5 if that zero is sharp."], "structure": {"cell": {"a": 3.846, "b": 3.923, "c": 7.107}, "sites": [["Pt", "1a", 0, 0, 0], ["Pt", "1c", 0, 0, 0.5], ["Pt", "1f", 0.5, 0.5, 0], ["Cu", "1h", 0.5, 0.5, 0.5], ["Cu", "2r", 0, 0.5, 0.2556], ["Zn", "2s", 0.5, 0, 0.2516]], "relaxed_in": "r²SCAN", "starting_structure": "a calculated one from the Alexandria database"}, "values": {"unscreened_plasma_energy_of_free_electrons_eV": 6.12, "least_unscreened_plasma_energy_over_polarisations_eV": 5.53, "polarisation_of_plasmon_and_onset": "along c", "lowest_plasmon_eV": null, "interband_onset_eV": null, "reflectance_percent": {"450 nm": 58, "550 nm": 59, "633 nm": 62, "650 nm": 63}, "permittivity_at_633_nm": {"ε1": -7.5, "ε2": 18}, "interband_ε2": {"0.5 eV": 44, "0.75 eV": 31, "1 eV": 32, "1.25 eV": 31, "1.5 eV": 24, "2 eV": 17, "3 eV": 11, "5 eV": 6.2}, "plasmonic_quality_−ε1/ε2_at_633_nm": 0.41, "colour_CIELAB": {"L*": 81, "a*": 1, "b*": 1, "C*": 2}, "sunlight_absorbed_by_an_opaque_piece_percent": 33, "daylight_through_a_10_nm_film_percent": 25, "width_of_hyperbolic_range_eV": 0.0, "absorption_of_a_small_sphere_in_water_um2_per_um3": {"400 to 700 nm": 18, "700 to 1350 nm": 4.4}, "mean_interband_ε2_from_800_to_2500_nm": 31}, "ground_state": {"method": "r²SCAN", "program": "dft", "energy_above_hull_meV_per_atom": 27, "magnetic_order": "none"}, "notes_on_the_results": {"notes": ["The free electrons' plasma energy is 6.12 eV (6.4 along a, 5.5 along b and 6.4 along c). The plasmon is given for light polarised along c, where the crystal conducts best. That polarisation's ε₁ first rises through zero at 4.88 eV, but with an ε₂ of 5.6 that is too damped to count as a plasmon. That polarisation has no plasmon up to 24 eV.", "For light polarised along c, the ε₂ of the transitions between bands is already over 1 at 0.3 eV, the lowest energy that is looked at, so no onset is given.", "At 633 nm, depending on the polarisation, it reflects 59% along a, 61% along b and 66% along c, a contrast of 6 points by the unrounded values.", "The absorption of a small sphere of it in water has no strong, clear peak between 0.5 and 5 eV, but rises to 68 μm² per μm³ by 5 eV. The sphere's plasmon needs ε₁ near −3.5 and a small ε₂.", "From 6.26 eV to 7.49 eV, ε₁ is negative for one polarisation and positive for another, and that is the widest of several such stretches. But to count as hyperbolic it has to be larger in size than ε₂ in both, and no such range is 0.05 eV wide. Within that stretch it comes nearest at 6.55 eV, where ε is −0.63 + 5.1i along a, 0.55 + 4.5i along b and −0.59 + 5.0i along c."]}, "run_times": {"this_property": ["r²SCAN single point with independent-particle optics (8 atoms, 540 k-points, 270-point k-mesh for the optics, 120 bands, k·p interpolation between the k-points): 1.9 min on 4 vCPUs (AMD EPYC)."]}}